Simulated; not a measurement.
{"subject": "Diffusion of the Al vacancy along the coincidence interface of NiAl(110) with N-terminated wurtzite AlN(000-1)", "series": ["Vacancies, alone or with a guest, diffusing along the coincidence interface of NiAl(110) with N-terminated wurtzite AlN(000-1), in which the moving element changes", "Diffusion of the Al vacancy along interfaces of NiAl (CsCl type), in which the liner or cap changes"], "method": "Plane-wave PAW r²SCAN in our DFT code, at a cutoff of 510 eV, with no spin–orbit coupling, zero-point energy, tunnelling or entropy. The periodic cell has 196 sites and one defect, 8.1 Å from its images. Its size is fixed, as are the atoms at its second interface, 14.2 Å away through the NiAl and 10.3 Å on the other side. The perfect crystal's cell has 128 sites, and meshes that are about as dense. A learned potential proposed the defect's forms and the hops between them, some of several atoms at once, from 4.5 Å into the NiAl, where heights are negative, to 1.0 Å beyond the interface. Any Al site of the AlN in that zone counted as the wire's do. An optimiser of ours then relaxed on r²SCAN's forces the forms that might be lowest, and the forms and saddles of the lowest routes, aiming at 0.03 eV/Å, on 4 k-points and with a Gaussian smearing of 0.25 eV. Those runs had no spin. For some lesser hop it found only a path that stays under the route's top, and no saddle. Hops in which atoms pass from site to site in a ring round the cell, or that take an antisite about half its width from the rest of the defect, were left out. Each relaxed hop was traced from end to end, in steps that move no atom by more than about 1 Å, so a short one may have no points but its ends and its top. No frequencies were calculated. Each energy is a single point on 26 k-points, with a search for lower electronic states, extrapolated from a smearing of 0.15 eV. There the program solves a few k-points and interpolates to the rest, and the search's trials take a coarser mesh. The other methods are such single points on r²SCAN's deciding structures, on 26 k-points, scaled to their own volume of NiAl: PBEsol (480 eV, lengths × 0.9993) and RPBE (480 eV, lengths × 1.0186). Lengths, charges and moments are r²SCAN's. A route is a chain of hops that carries the defect on without end, at least partly along the named direction, and its migration barrier is its highest point over that defect's lowest form. Either element could hop into the vacancy, making antisites near it (up to three in the search's starts), so the defect is any such group that lacks one Al atom, and it travels whole. Routes that need a second vacancy are left out. The clean interface has the crystal's composition, and a strongly bound defect may mean that a real one doesn't. Each migration barrier counts from the lowest state in its own cell, so where the interface binds the mover it can have a higher one than the crystal and still carry more.", "known_errors": "In random cases without a gap, a second search, twice as hard and on another potential, changed the easiest direction's value by 0.03 eV on average (2% of the mean value), and by over 0.1 eV in 4 of 32, and the other direction's by 0.02 eV on average (1% of the mean value), and by over 0.1 eV in 3 of 32. In tests, mostly of metals' grain boundaries, a new search in a cell of about twice the area changed the easiest direction's value by 0.15 eV on average (8% of the mean value), and by over 0.1 eV in 7 of 12, and the other direction's by 0.13 eV on average (6% of the mean value), and by over 0.1 eV in 3 of 11. One ordered boundary or interface at 0 K isn't a real one, which is more disordered and has many routes. ", "lab_check": "This sort missed its lab check, of activation energies along wires' interfaces. Differences between liners or caps were off by 0.39 eV, or 128% of their measured size. Real liners and caps are often amorphous, and ours are crystals.", "clean_interface": {"method": "r²SCAN", "surface_cells_of_wire_and_partner": [8, 11], "angle_between_their_shortest_lattice_vectors_deg": 12.4, "wire_strain_percent": 0, "partner_principal_strains_percent": [3.7, -2.7], "wire_thickness_A": 14.2, "partner_thickness_A": 10.3, "wire_atoms_in_a_full_layer": 16, "wire_atoms_added_at_the_interface": -4, "wires_outer_layers": [{"atoms": 12, "spacing_from_the_partners_first_layer_A": 1.84}], "pairs_across_the_interface": {"Al-Al": {"shortest_A": 2.65, "within_2.9_A": {"pairs_per_nm2": 6.5, "mean_A": 2.77}}, "Al-N": {"shortest_A": 1.88, "within_2.3_A": {"pairs_per_nm2": 7.5, "mean_A": 1.94}}, "Ni-Al": {"shortest_A": 2.72, "within_2.94_A": {"pairs_per_nm2": 5.4, "mean_A": 2.83}}, "Ni-N": {"shortest_A": 1.98, "within_2.34_A": {"pairs_per_nm2": 5.4, "mean_A": 2.03}}}, "work_of_separation_J_m2": 3.96, "parted_face": "The faces keep the interface's own arrangement or number of atoms, so they aren't both perfect.", "work_of_adhesion_against_a_perfect_face_J_m2": 3.44, "work_of_parting_one_layer_within_the_wire_J_m2": 3.42, "found_by": "learned potentials' searches over translations and the number of the wire's formula units, with the lowest forms relaxed in r²SCAN. The orientation and termination were chosen, and the interface was kept sharp.", "antisites": "The clean interface already has Ni on a site of the crystal's Al (2.8 Å from the plane). Sites here are named by their atoms in the clean cell. So a guest or vacancy in such an atom's place is really on the other sublattice, and its binding includes that antisite's removal, while the other element in its place restores the crystal's order."}, "doubts": ["Some of these results are doubtful; see the notes after them."], "in_the_perfect_crystal": [{"defect": "the Al vacancy", "searched": {"PET-MAD": {"starts": 131, "forms": 92, "paths": 48}, "r²SCAN": {"forms": 8, "paths": 1}}, "forms": [{"form": "A", "antisites": ["Ni on Al, 2.5 Å from the empty site"], "element_of_the_empty_site": "Ni", "emptiest_Ni_site_before_it_was_emptied": {"neighbours_A": {"Al": [2.48, 2.48, 2.48, 2.48, 2.48, 2.48, 2.48, 2.48], "Ni": [2.86, 2.86, 2.86, 2.86, 2.86, 2.86]}, "next_atom_beyond_those_A": 4.05, "Voronoi_volume_A3": 11.7}, "nearest_atom_to_that_site_now_A": 2.33, "over_the_lowest_form_eV": {"r²SCAN": 0.0}}, {"form": "B", "antisites": ["Ni on Al, 4.7 Å from the empty site"], "element_of_the_empty_site": "Ni", "emptiest_Ni_site_before_it_was_emptied": {"neighbours_A": {"Al": [2.48, 2.48, 2.48, 2.48, 2.48, 2.48, 2.48, 2.48], "Ni": [2.86, 2.86, 2.86, 2.86, 2.86, 2.86]}, "next_atom_beyond_those_A": 4.05, "Voronoi_volume_A3": 11.7}, "nearest_atom_to_that_site_now_A": 2.42, "over_the_lowest_form_eV": {"r²SCAN": 0.09}}, {"form": "C", "emptiest_Al_site_before_it_was_emptied": {"neighbours_A": {"Ni": [2.48, 2.48, 2.48, 2.48, 2.48, 2.48, 2.48, 2.48], "Al": [2.86, 2.86, 2.86, 2.86, 2.86, 2.86]}, "next_atom_beyond_those_A": 4.05, "Voronoi_volume_A3": 11.7}, "nearest_atom_to_that_site_now_A": 2.45, "over_the_lowest_form_eV": {"r²SCAN": 0.48}}, {"form": "D", "antisites": ["Al on Ni, 5.0 Å from the empty site", "Ni on Al, 2.5 Å from the empty site", "Ni on Al, 4.7 Å from the empty site"], "element_of_the_empty_site": "Ni", "emptiest_Ni_site_before_it_was_emptied": {"neighbours_A": {"Al": [2.48, 2.48, 2.48, 2.48, 2.48, 2.48, 2.48, 2.48], "Ni": [2.86, 2.86, 2.86, 2.86, 2.86, 2.86]}, "next_atom_beyond_those_A": 4.05, "Voronoi_volume_A3": 11.7}, "nearest_atom_to_that_site_now_A": 2.07, "over_the_lowest_form_eV": {"r²SCAN": 1.7}}, {"form": "E", "antisites": ["Al on Ni, 4.0 Å from the empty site", "Ni on Al, 2.5 Å from the empty site", "Ni on Al, 4.7 Å from the empty site"], "element_of_the_empty_site": "Ni", "emptiest_Ni_site_before_it_was_emptied": {"neighbours_A": {"Al": [2.48, 2.48, 2.48, 2.48, 2.48, 2.48, 2.48, 2.48], "Ni": [2.86, 2.86, 2.86, 2.86, 2.86, 2.86]}, "next_atom_beyond_those_A": 4.05, "Voronoi_volume_A3": 11.7}, "nearest_atom_to_that_site_now_A": 2.27, "over_the_lowest_form_eV": {"r²SCAN": 1.79}}, {"form": "F", "antisites": ["Al on Ni, 4.0 Å from the empty site", "Ni on Al, 2.5 Å from the empty site", "Ni on Al, 4.7 Å from the empty site"], "element_of_the_empty_site": "Ni", "emptiest_Ni_site_before_it_was_emptied": {"neighbours_A": {"Al": [2.48, 2.48, 2.48, 2.48, 2.48, 2.48, 2.48, 2.48], "Ni": [2.86, 2.86, 2.86, 2.86, 2.86, 2.86]}, "next_atom_beyond_those_A": 4.05, "Voronoi_volume_A3": 11.7}, "nearest_atom_to_that_site_now_A": 2.23, "over_the_lowest_form_eV": {"r²SCAN": 1.84}}, {"form": "G", "antisites": ["Al on Ni, 5.0 Å from the empty site", "Ni on Al, 4.7 Å from the empty site", "Ni on Al, 4.7 Å from the empty site"], "element_of_the_empty_site": "Ni", "emptiest_Ni_site_before_it_was_emptied": {"neighbours_A": {"Al": [2.48, 2.48, 2.48, 2.48, 2.48, 2.48, 2.48, 2.48], "Ni": [2.86, 2.86, 2.86, 2.86, 2.86, 2.86]}, "next_atom_beyond_those_A": 4.05, "Voronoi_volume_A3": 11.7}, "nearest_atom_to_that_site_now_A": 2.18, "over_the_lowest_form_eV": {"r²SCAN": 1.9}}, {"form": "H", "antisites": ["Al on Ni, 4.0 Å from the empty site", "Ni on Al, 4.7 Å from the empty site", "Ni on Al, 4.7 Å from the empty site"], "element_of_the_empty_site": "Ni", "emptiest_Ni_site_before_it_was_emptied": {"neighbours_A": {"Al": [2.48, 2.48, 2.48, 2.48, 2.48, 2.48, 2.48, 2.48], "Ni": [2.86, 2.86, 2.86, 2.86, 2.86, 2.86]}, "next_atom_beyond_those_A": 4.05, "Voronoi_volume_A3": 11.7}, "nearest_atom_to_that_site_now_A": 2.38, "over_the_lowest_form_eV": {"r²SCAN": 1.95}}], "main_hops": [{"hop": 1, "between_forms": ["C", "C"], "atoms_that_move_A": [["Al", 2.81]], "Al_at_the_top": {"neighbours_A": {"Ni": [2.29, 2.29, 2.29, 2.29]}, "next_atom_beyond_those_A": 3.16, "Voronoi_volume_A3": 15.6, "Bader_charge_e": 1.86}, "top_over_its_two_ends_eV": {"r²SCAN": [1.51, 1.51]}, "top_over_the_lowest_form_eV": {"r²SCAN": 1.99}}], "lowest_route_in_any_direction": {"hops_in_a_repeat": 1, "repeat_A": 2.86, "highest_hop": 1, "migration_barrier_eV": {"r²SCAN": 1.99, "PBEsol": 1.91, "RPBE": 1.65}}}], "at_the_interface": [{"defect": "the Al vacancy", "searched": {"PET-MAD": {"starts": 796, "forms": 313, "paths": 1076}, "r²SCAN": {"forms": 40, "paths": 37, "further_tops_looked_at": 34}}, "forms": [{"form": "A", "antisites": ["Ni on Al, 4.8 Å from the empty site"], "element_of_the_empty_site": "Ni", "emptiest_Ni_site_before_it_was_emptied": {"height_A": -1.03, "neighbours_A": {"N": [2.14], "Al": [2.33, 2.33, 2.41, 2.45, 2.57, 2.72], "Ni": [2.65, 2.68]}, "next_atom_beyond_those_A": 2.88, "Voronoi_volume_A3": 12.1}, "nearest_atom_to_that_site_now_A": 1.83, "over_the_lowest_form_eV": {"r²SCAN": 0.0}}, {"form": "B", "antisites": ["Ni on Al, 2.3 Å from the empty site"], "atoms_between_sites": ["Al"], "element_of_the_empty_site": "Ni", "emptiest_Ni_site_before_it_was_emptied": {"height_A": -1.03, "neighbours_A": {"N": [2.14], "Al": [2.33, 2.33, 2.41, 2.45, 2.57, 2.72], "Ni": [2.65, 2.68]}, "next_atom_beyond_those_A": 2.88, "Voronoi_volume_A3": 12.1}, "nearest_atom_to_that_site_now_A": 1.61, "over_the_lowest_form_eV": {"r²SCAN": 0.07}}, {"form": "C", "antisites": ["Ni on Al, 2.4 Å from the empty site"], "element_of_the_empty_site": "Ni", "emptiest_Ni_site_before_it_was_emptied": {"height_A": -1.03, "neighbours_A": {"N": [2.14], "Al": [2.33, 2.33, 2.41, 2.45, 2.57, 2.72], "Ni": [2.65, 2.68]}, "next_atom_beyond_those_A": 2.88, "Voronoi_volume_A3": 12.1}, "nearest_atom_to_that_site_now_A": 1.84, "over_the_lowest_form_eV": {"r²SCAN": 0.09}}, {"form": "D", "antisites": ["Ni on Al, 6.0 Å from the empty site"], "atoms_between_sites": ["Al", "Al"], "element_of_the_empty_site": "Ni", "emptiest_Ni_site_before_it_was_emptied": {"height_A": -0.97, "neighbours_A": {"N": [2.06], "Al": [2.32, 2.36, 2.42, 2.5, 2.65], "Ni": [2.44, 2.52]}, "next_atom_beyond_those_A": 2.87, "Voronoi_volume_A3": 11.6}, "nearest_atom_to_that_site_now_A": 1.61, "host_atoms_well_off_their_sites": 1, "over_the_lowest_form_eV": {"r²SCAN": 0.2}}, {"form": "E", "antisites": ["Al on Ni, 3.0 Å from the empty site", "Ni on Al, 2.3 Å from the empty site", "Ni on Al, 4.7 Å from the empty site"], "atoms_between_sites": ["Al"], "element_of_the_empty_site": "Ni", "emptiest_Ni_site_before_it_was_emptied": {"height_A": -1.03, "neighbours_A": {"N": [2.14], "Al": [2.33, 2.33, 2.41, 2.45, 2.57, 2.72], "Ni": [2.65, 2.68]}, "next_atom_beyond_those_A": 2.88, "Voronoi_volume_A3": 12.1}, "nearest_atom_to_that_site_now_A": 1.64, "over_the_lowest_form_eV": {"r²SCAN": 0.21}}, {"form": "F", "antisites": ["Ni on Al, 4.7 Å from the empty site"], "element_of_the_empty_site": "Ni", "emptiest_Ni_site_before_it_was_emptied": {"height_A": -1.03, "neighbours_A": {"N": [2.14], "Al": [2.33, 2.33, 2.41, 2.45, 2.57, 2.72], "Ni": [2.65, 2.68]}, "next_atom_beyond_those_A": 2.88, "Voronoi_volume_A3": 12.1}, "nearest_atom_to_that_site_now_A": 1.86, "over_the_lowest_form_eV": {"r²SCAN": 0.31}}, {"form": "G", "antisites": ["Al on Ni, 4.6 Å from the empty site", "Ni on Al, 2.3 Å from the empty site", "Ni on Al, 4.6 Å from the empty site"], "atoms_between_sites": ["Al", "Al"], "element_of_the_empty_site": "Ni", "emptiest_Ni_site_before_it_was_emptied": {"height_A": -1.03, "neighbours_A": {"N": [2.14], "Al": [2.33, 2.33, 2.41, 2.45, 2.57, 2.72], "Ni": [2.65, 2.68]}, "next_atom_beyond_those_A": 2.88, "Voronoi_volume_A3": 12.1}, "nearest_atom_to_that_site_now_A": 1.31, "host_atoms_well_off_their_sites": 2, "over_the_lowest_form_eV": {"r²SCAN": 0.39}}, {"form": "H", "antisites": ["Al on Ni, 3.9 Å from the empty site", "Ni on Al, 2.3 Å from the empty site", "Ni on Al, 4.7 Å from the empty site"], "atoms_between_sites": ["Al"], "element_of_the_empty_site": "Ni", "emptiest_Ni_site_before_it_was_emptied": {"height_A": -1.03, "neighbours_A": {"N": [2.14], "Al": [2.33, 2.33, 2.41, 2.45, 2.57, 2.72], "Ni": [2.65, 2.68]}, "next_atom_beyond_those_A": 2.88, "Voronoi_volume_A3": 12.1}, "nearest_atom_to_that_site_now_A": 1.47, "host_atoms_well_off_their_sites": 1, "over_the_lowest_form_eV": {"r²SCAN": 0.41}}, {"form": "I", "antisites": ["Ni on Al, 2.4 Å from the empty site"], "atoms_between_sites": ["Al", "Ni"], "element_of_the_empty_site": "Ni", "emptiest_Ni_site_before_it_was_emptied": {"height_A": -0.97, "neighbours_A": {"N": [2.06], "Al": [2.32, 2.36, 2.42, 2.5, 2.65], "Ni": [2.44, 2.52]}, "next_atom_beyond_those_A": 2.87, "Voronoi_volume_A3": 11.6}, "nearest_atom_to_that_site_now_A": 1.36, "host_atoms_well_off_their_sites": 1, "over_the_lowest_form_eV": {"r²SCAN": 0.44}}, {"form": "J", "emptiest_Al_site_before_it_was_emptied": {"height_A": -0.74, "neighbours_A": {"N": [2.1, 2.34], "Ni": [2.32, 2.33, 2.5, 2.5, 2.64, 2.64], "Al": [2.65]}, "next_atom_beyond_those_A": 2.89, "Voronoi_volume_A3": 11.7}, "nearest_atom_to_that_site_now_A": 2.01, "over_the_lowest_form_eV": {"r²SCAN": 0.88}}, {"form": "K", "antisites": ["Al on Ni, 3.1 Å from the empty site", "Ni on Al, 2.4 Å from the empty site", "Ni on Al, 4.8 Å from the empty site"], "atoms_between_sites": ["Al"], "element_of_the_empty_site": "Ni", "emptiest_Ni_site_before_it_was_emptied": {"height_A": -0.97, "neighbours_A": {"N": [2.06], "Al": [2.32, 2.36, 2.42, 2.5, 2.65], "Ni": [2.44, 2.52]}, "next_atom_beyond_those_A": 2.87, "Voronoi_volume_A3": 11.6}, "nearest_atom_to_that_site_now_A": 1.39, "host_atoms_well_off_their_sites": 1, "over_the_lowest_form_eV": {"r²SCAN": 0.95}}, {"form": "L", "antisites": ["Ni on Al, 2.5 Å from the empty site"], "atoms_between_sites": ["Ni"], "element_of_the_empty_site": "Ni", "emptiest_Ni_site_before_it_was_emptied": {"height_A": -0.94, "neighbours_A": {"N": [1.98], "Al": [2.32, 2.47, 2.64, 2.65]}, "next_atom_beyond_those_A": 2.72, "Voronoi_volume_A3": 13.5}, "nearest_atom_to_that_site_now_A": 2.04, "host_atoms_well_off_their_sites": 1, "over_the_lowest_form_eV": {"r²SCAN": 1.48}}, {"form": "M", "antisites": ["Ni on Al, 4.4 Å from the empty site"], "atoms_between_sites": ["Ni"], "element_of_the_empty_site": "Ni", "emptiest_Ni_site_before_it_was_emptied": {"height_A": -0.97, "neighbours_A": {"N": [2.06], "Al": [2.32, 2.36, 2.42, 2.5, 2.65], "Ni": [2.44, 2.52]}, "next_atom_beyond_those_A": 2.87, "Voronoi_volume_A3": 11.6}, "nearest_atom_to_that_site_now_A": 2.1, "host_atoms_well_off_their_sites": 1, "over_the_lowest_form_eV": {"r²SCAN": 1.54}}, {"form": "N", "antisites": ["Al on Ni, 4.3 Å from the empty site", "Ni on Al, 3.7 Å from the empty site"], "element_of_the_empty_site": "Al", "emptiest_Al_site_before_it_was_emptied": {"height_A": -0.92, "neighbours_A": {"N": [1.9]}, "next_atom_beyond_those_A": 2.36, "Voronoi_volume_A3": 14.9}, "nearest_atom_to_that_site_now_A": 2.14, "over_the_lowest_form_eV": {"r²SCAN": 1.63}}, {"form": "O", "antisites": ["Ni on Al, 2.3 Å from the empty site"], "element_of_the_empty_site": "Ni", "emptiest_Ni_site_before_it_was_emptied": {"height_A": -0.94, "neighbours_A": {"N": [1.98], "Al": [2.32, 2.47, 2.64, 2.65]}, "next_atom_beyond_those_A": 2.72, "Voronoi_volume_A3": 13.5}, "nearest_atom_to_that_site_now_A": 2.05, "over_the_lowest_form_eV": {"r²SCAN": 1.67}}, {"form": "P", "antisites": ["Ni on Al, 2.4 Å from the empty site"], "atoms_between_sites": ["Al", "Ni"], "element_of_the_empty_site": "Ni", "emptiest_Ni_site_before_it_was_emptied": {"height_A": -2.81, "neighbours_A": {"Al": [2.43, 2.44, 2.49, 2.53, 2.56, 2.64, 2.65], "Ni": [2.5, 2.52, 2.72, 2.84, 2.86, 2.86, 3.08]}, "next_atom_beyond_those_A": 3.91, "Voronoi_volume_A3": 12.0}, "nearest_atom_to_that_site_now_A": 2.16, "host_atoms_well_off_their_sites": 1, "over_the_lowest_form_eV": {"r²SCAN": 1.74}}, {"form": "Q", "antisites": ["Ni on Al, 2.5 Å from the empty site"], "atoms_between_sites": ["Al", "Al", "Ni"], "element_of_the_empty_site": "Ni", "emptiest_Ni_site_before_it_was_emptied": {"height_A": -0.92, "neighbours_A": {"N": [1.99], "Al": [2.36, 2.5, 2.5, 2.59, 2.59, 2.71], "Ni": [2.64]}, "next_atom_beyond_those_A": 2.87, "Voronoi_volume_A3": 12.1}, "nearest_atom_to_that_site_now_A": 1.92, "host_atoms_well_off_their_sites": 2, "over_the_lowest_form_eV": {"r²SCAN": 1.95}}, {"form": "R", "antisites": ["Ni on Al, 2.3 Å from the empty site"], "atoms_between_sites": ["Al"], "element_of_the_empty_site": "Ni", "emptiest_Ni_site_before_it_was_emptied": {"height_A": -0.94, "neighbours_A": {"N": [1.98], "Al": [2.32, 2.47, 2.64, 2.65]}, "next_atom_beyond_those_A": 2.72, "Voronoi_volume_A3": 13.5}, "nearest_atom_to_that_site_now_A": 2.06, "host_atoms_well_off_their_sites": 1, "over_the_lowest_form_eV": {"r²SCAN": 2.09}}, {"form": "S", "antisites": ["Al on Ni, 2.4 Å from the empty site", "Ni on Al, 3.0 Å from the empty site"], "atoms_between_sites": ["Al", "Ni"], "element_of_the_empty_site": "Al", "emptiest_Al_site_before_it_was_emptied": {"height_A": -2.86, "neighbours_A": {"Ni": [2.36, 2.44, 2.45, 2.45, 2.48, 2.49, 2.52, 2.53], "Al": [2.81, 2.88, 2.88, 2.91, 2.94, 2.95]}, "next_atom_beyond_those_A": 3.97, "Voronoi_volume_A3": 11.7}, "nearest_atom_to_that_site_now_A": 1.98, "host_atoms_well_off_their_sites": 1, "over_the_lowest_form_eV": {"r²SCAN": 2.65}}], "main_hops": [{"hop": 1, "between_forms": ["P", "C"], "atoms_that_move_A": [["Al", 2.58], ["Ni", 2.32], ["Ni", 1.97]], "Al_at_the_top": {"height_A": -2.77, "neighbours_A": {"Ni": [2.25, 2.28, 2.28, 2.34, 2.35]}, "next_atom_beyond_those_A": 2.63, "Voronoi_volume_A3": 13.0}, "top_over_its_two_ends_eV": {"r²SCAN": [0.63, 2.28]}, "top_over_the_lowest_form_eV": {"r²SCAN": 2.37}}, {"hop": 2, "between_forms": ["M", "L"], "atoms_that_move_A": [["Ni", 3.35]], "Ni_at_the_top": {"height_A": -0.73, "neighbours_A": {"N": [2.19, 2.32], "Ni": [2.42], "Al": [2.49, 2.53, 2.63]}, "next_atom_beyond_those_A": 2.83, "Voronoi_volume_A3": 14.1, "Bader_charge_e": -0.14, "moment_muB": 0.8}, "top_over_its_two_ends_eV": {"r²SCAN": [0.95, 1.01]}, "top_over_the_lowest_form_eV": {"r²SCAN": 2.49}}, {"hop": 3, "between_forms": ["R", "N"], "atoms_that_move_A": [["Al", 2.76]], "Al_at_the_top": {"height_A": -0.72, "neighbours_A": {"N": [1.93], "Ni": [2.25]}, "next_atom_beyond_those_A": 2.57, "Voronoi_volume_A3": 14.3, "Bader_charge_e": 1.77}, "top_over_its_two_ends_eV": {"r²SCAN": [0.44, 0.9]}, "top_over_the_lowest_form_eV": {"r²SCAN": 2.53}}, {"hop": 4, "between_forms": ["E", "O"], "atoms_that_move_A": [["Al", 2.34], ["Ni", 1.99]], "Al_at_the_top": {"height_A": -1.74, "neighbours_A": {"Ni": [2.27, 2.34, 2.37, 2.39]}, "next_atom_beyond_those_A": 2.66, "Voronoi_volume_A3": 15.0}, "top_over_its_two_ends_eV": {"r²SCAN": [2.39, 0.93]}, "top_over_the_lowest_form_eV": {"r²SCAN": 2.59}}, {"hop": 5, "between_forms": ["I", "J"], "atoms_that_move_A": [["Al", 2.39], ["Ni", 2.35]], "Al_at_the_top": {"height_A": -1.59, "neighbours_A": {"Ni": [2.2, 2.23, 2.34, 2.35, 2.44]}, "next_atom_beyond_those_A": 2.79, "Voronoi_volume_A3": 14.6, "Bader_charge_e": 1.83}, "top_over_its_two_ends_eV": {"r²SCAN": [2.3, 1.85]}, "top_over_the_lowest_form_eV": {"r²SCAN": 2.73}}, {"hop": 6, "between_forms": ["S", "K"], "atoms_that_move_A": [["Ni", 2.15], ["Ni", 2.14]], "Ni_at_the_top": {"height_A": -1.48, "neighbours_A": {"Al": [2.31, 2.34, 2.57, 2.69], "Ni": [2.39, 2.43, 2.63], "N": [2.65]}, "next_atom_beyond_those_A": 2.92, "Voronoi_volume_A3": 13.6, "Bader_charge_e": -1.05}, "top_over_its_two_ends_eV": {"r²SCAN": [0.08, 1.78]}, "top_over_the_lowest_form_eV": {"r²SCAN": 2.73}}, {"hop": 7, "between_forms": ["Q", "S"], "atoms_that_move_A": [["Al", 1.73], ["Al", 1.08]], "Al_at_the_top": {"height_A": -1.66, "neighbours_A": {"Ni": [2.36, 2.36, 2.43, 2.5], "N": [2.59], "Al": [2.77, 2.84]}, "next_atom_beyond_those_A": 3.0, "Voronoi_volume_A3": 14.7, "Bader_charge_e": 1.75}, "top_over_its_two_ends_eV": {"r²SCAN": [0.84, 0.14]}, "top_over_the_lowest_form_eV": {"r²SCAN": 2.79}}, {"hop": 8, "between_forms": ["Q", "I"], "atoms_that_move_A": [["Ni", 2.77], ["Ni", 2.21]], "Ni_at_the_top": {"height_A": -0.86, "neighbours_A": {"N": [2.23, 2.56], "Al": [2.24, 2.42, 2.59, 2.64], "Ni": [2.43]}, "next_atom_beyond_those_A": 2.81, "Voronoi_volume_A3": 13.5, "Bader_charge_e": -0.7}, "top_over_its_two_ends_eV": {"r²SCAN": [0.84, 2.35]}, "top_over_the_lowest_form_eV": {"r²SCAN": 2.79}}], "lowest_route_along_[001]": {"hops_in_a_repeat": 17, "repeat_A": {"[001]": 11.45, "[1-10]": 0.0}, "highest_hop": 4, "migration_barrier_eV": {"r²SCAN": 2.59, "PBEsol": 2.42, "RPBE": 2.35}}, "lowest_route_along_[1-10]": {"hops_in_a_repeat": 21, "repeat_A": {"[001]": 11.45, "[1-10]": 8.1}, "highest_hop": 8, "migration_barrier_eV": {"r²SCAN": 2.79, "PBEsol": 2.72, "RPBE": 2.52}}}], "result": {"in the perfect crystal": {"migration_barrier_eV": {"r²SCAN": 1.99, "PBEsol": 1.91, "RPBE": 1.65}}, "along [001]": {"migration_barrier_eV": {"r²SCAN": 2.59, "PBEsol": 2.42, "RPBE": 2.35}}, "along [1-10]": {"migration_barrier_eV": {"r²SCAN": 2.79, "PBEsol": 2.72, "RPBE": 2.52}}, "segregation_energy_eV_negative_if_bound": {"r²SCAN": -1.65, "PBEsol": -1.4, "RPBE": -1.5}, "easiest_top_over_the_lowest_state_in_the_perfect_crystal_eV": {"r²SCAN": 0.95, "PBEsol": 1.02, "RPBE": 0.85}, "easiest_direction_less_the_perfect_crystal_eV": {"r²SCAN": 0.6, "PBEsol": 0.51, "RPBE": 0.71}, "agreement": "The methods agree on the sign. In r²SCAN, PBEsol and RPBE the migration barrier is higher along the interface. They span 0.20 eV, or 28% of the largest.", "with_the_segregation_energy_counted": {"about": "That difference plus the segregation energy is the change in the activation energy of the flux that this defect carries, while it's dilute and in equilibrium with the perfect crystal. A strongly bound one soon fills its sites, and then gains less. Another defect may carry more.", "easiest_direction_less_the_perfect_crystal_eV": {"r²SCAN": -1.04, "PBEsol": -0.89, "RPBE": -0.8}, "agreement": "The methods agree on the sign. In r²SCAN, PBEsol and RPBE that flux has a lower activation energy along the interface. They span 0.24 eV, or 23% of the largest."}, "second_code": "On the same structures and the relaxations' k-points, r²SCAN gives the easiest route a migration barrier of 2.59 eV in our DFT code and 2.59 eV in VASP, 0% apart.", "log10_rates": {"about": "The common logarithm of (kT/h) exp(−E/kT), per second, with that migration barrier as E. The prefactor is assumed, and entropies and correlation are left out, so it may be off by a few powers of ten. It's for a defect that is already there.", "at_100_C": {"easiest direction": {"r²SCAN": -22.1, "PBEsol": -19.8, "RPBE": -18.8, "spread": 3.3}, "perfect crystal": {"r²SCAN": -14.0, "PBEsol": -12.9, "RPBE": -9.4, "spread": 4.6}}, "at_400_C": {"easiest direction": {"r²SCAN": -6.2, "PBEsol": -5.0, "RPBE": -4.4, "spread": 1.8}, "perfect crystal": {"r²SCAN": -1.8, "PBEsol": -1.2, "RPBE": 0.8, "spread": 2.6}}}}, "structures": {"of": "the Al vacancy, at the interface, relaxed in r²SCAN", "cell_A": [[0.0, 8.0993, 0.0], [-11.4542, 0.0, 0.0], [0.2327, -0.3445, 24.4566]], "interface_at_z_A": 12.23, "symbols": "Ni Ni Ni Ni Ni Ni Ni Ni N N N N N N N N N N N Al Al Al Al Al Al Al Al Al Al Al Al Al Al Al Al Al Al Al Ni Ni Ni Ni Ni Ni Ni Ni Ni Ni Ni Ni Ni Ni Ni Ni Ni Ni Ni Ni Ni Ni Ni Ni Ni Ni Ni Ni Ni Ni Ni Ni Ni Ni Ni Ni Ni Ni Ni Ni Ni Ni Ni Ni Ni Ni N N N N N N N N N N N N N N N N N N N N N N N N N N N N N N N N N Al Al Al Al Al Al Al Al Al Al Al Al Al Al Al Al Al Al Al Al Al Al Al Al Al Al Al Al Al Al Al Al Al Al Al Al Al Al Al Al Al Al Al Al Al Al Al Al Al Al Al Al Al Al Al Al Al Al Al Al Al Al Al Al Al Al Al Al Al Al Al Al Al Al Al Al Al Al", "lowest_form_A": [[5.09, -0.4, 23.45], [5.02, -4.46, 23.68], [7.93, -0.39, 23.56], [7.87, -4.44, 23.73], [10.82, -0.41, 23.74], [10.77, -4.47, 23.66], [2.26, -0.44, 23.71], [2.19, -4.51, 23.53], [10.0, -6.96, 20.65], [6.87, -6.23, 20.62], [3.76, -5.52, 20.57], [0.62, -4.78, 20.55], [8.94, -4.02, 20.59], [5.83, -3.27, 20.62], [2.74, -2.56, 20.61], [11.07, -1.82, 20.6], [7.9, -1.08, 20.56], [4.77, -0.34, 20.54], [1.67, -7.69, 20.62], [6.52, -6.47, 23.68], [6.48, -2.45, 23.76], [9.36, -6.48, 23.72], [9.36, -2.44, 23.8], [0.75, -6.5, 23.74], [0.78, -2.43, 23.79], [3.63, -6.49, 23.71], [3.64, -2.44, 23.75], [8.25, -7.44, 21.22], [5.12, -6.71, 21.16], [2.01, -5.92, 21.19], [10.34, -5.18, 21.24], [7.21, -4.47, 21.28], [4.11, -3.79, 21.26], [1.0, -3.06, 21.16], [9.3, -2.25, 21.09], [6.15, -1.49, 21.16], [3.05, -0.79, 21.26], [11.4, -8.18, 21.29], [4.83, -6.14, 1.27], [4.82, -2.12, 1.34], [7.67, -6.14, 1.3], [7.66, -2.1, 1.31], [10.54, -6.17, 1.3], [10.56, -2.1, 1.3], [1.97, -6.19, 1.27], [1.99, -2.11, 1.33], [4.82, -4.15, 3.32], [4.84, -0.1, 3.25], [7.69, -4.16, 3.32], [7.68, -0.1, 3.27], [10.54, -4.16, 3.28], [10.52, -0.1, 3.29], [1.95, -4.16, 3.27], [1.95, -0.11, 3.29], [4.82, -2.18, 5.36], [4.84, -6.21, 5.25], [7.7, -2.17, 5.36], [7.7, -6.19, 5.32], [10.52, -2.14, 5.37], [10.51, -6.21, 5.32], [1.92, -2.15, 5.36], [1.91, -6.21, 5.27], [4.84, -8.26, 7.27], [4.76, -4.18, 7.34], [7.67, -8.25, 7.46], [7.67, -4.2, 7.42], [10.57, -8.26, 7.4], [10.54, -4.23, 7.43], [1.9, -8.25, 7.25], [1.95, -4.19, 7.32], [4.68, -6.19, 9.19], [4.74, -2.13, 9.4], [7.45, -6.24, 9.44], [7.7, -2.23, 9.48], [2.03, -6.28, 9.13], [10.66, -2.19, 9.49], [3.37, -8.21, 9.22], [1.97, -2.21, 9.41], [4.51, -3.7, 11.3], [7.49, -4.36, 11.29], [10.83, -7.98, 11.3], [10.43, -4.87, 11.36], [10.59, -6.35, 9.37], [0.59, -4.34, 9.44], [8.31, -7.3, 13.16], [5.21, -6.62, 13.06], [1.95, -5.92, 13.01], [10.34, -5.11, 13.31], [7.25, -4.41, 13.28], [4.11, -3.71, 13.2], [0.98, -2.92, 13.15], [9.3, -2.19, 13.22], [6.22, -1.5, 13.12], [3.1, -0.79, 13.01], [11.37, -8.11, 13.18], [10.03, -6.95, 15.68], [6.89, -6.21, 15.66], [3.76, -5.5, 15.56], [0.67, -4.73, 15.64], [8.97, -3.98, 15.7], [5.85, -3.26, 15.66], [2.73, -2.53, 15.6], [11.06, -1.79, 15.65], [7.93, -1.03, 15.63], [4.81, -0.32, 15.55], [1.7, -7.7, 15.56], [8.26, -7.37, 18.14], [5.13, -6.65, 18.09], [2.02, -5.93, 18.08], [10.34, -5.18, 18.12], [7.21, -4.44, 18.13], [4.09, -3.71, 18.09], [0.99, -2.97, 18.12], [9.3, -2.22, 18.13], [6.17, -1.49, 18.09], [3.05, -0.76, 18.08], [11.4, -8.11, 18.12], [6.24, -4.13, 1.27], [6.25, -0.07, 1.19], [9.12, -4.13, 1.26], [9.09, -0.08, 1.24], [0.54, -4.14, 1.23], [0.54, -0.09, 1.27], [3.38, -4.14, 1.23], [3.43, -0.09, 1.23], [6.26, -2.13, 3.33], [6.26, -6.18, 3.29], [9.11, -2.13, 3.32], [9.11, -6.18, 3.3], [0.52, -2.14, 3.32], [0.51, -6.18, 3.29], [3.39, -2.13, 3.33], [3.39, -6.18, 3.28], [6.27, -8.24, 5.32], [6.26, -4.18, 5.35], [9.1, -8.23, 5.37], [9.12, -4.18, 5.38], [0.49, -8.23, 5.31], [0.5, -4.18, 5.32], [3.39, -0.14, 5.28], [3.36, -4.18, 5.31], [6.23, -6.21, 7.31], [6.25, -2.17, 7.38], [9.08, -6.25, 7.41], [9.12, -2.18, 7.43], [0.49, -6.2, 7.34], [0.51, -2.22, 7.41], [3.38, -6.25, 7.2], [3.36, -2.12, 7.38], [6.09, -4.17, 9.37], [6.08, -8.22, 9.37], [9.13, -4.31, 9.42], [9.14, -8.32, 9.44], [3.28, -1.28, 11.19], [0.74, -8.28, 9.42], [3.21, -4.25, 9.4], [6.26, -2.08, 11.32], [5.58, -6.04, 11.3], [9.24, -2.44, 11.37], [8.68, -6.58, 11.43], [1.15, -5.99, 11.25], [0.69, -2.92, 11.29], [10.07, -6.9, 13.79], [6.92, -6.15, 13.78], [3.73, -5.47, 13.61], [0.64, -4.69, 13.74], [8.97, -3.96, 13.8], [5.85, -3.27, 13.77], [2.74, -2.53, 13.71], [11.05, -1.74, 13.76], [7.95, -0.97, 13.72], [4.84, -0.29, 13.63], [1.68, -7.69, 13.63], [8.28, -7.38, 16.24], [5.14, -6.66, 16.18], [2.03, -5.95, 16.18], [10.36, -5.18, 16.22], [7.22, -4.44, 16.23], [4.1, -3.73, 16.18], [0.99, -2.98, 16.22], [9.31, -2.23, 16.23], [6.18, -1.5, 16.19], [3.07, -0.77, 16.18], [11.41, -8.13, 16.21], [10.02, -6.93, 18.73], [6.87, -6.19, 18.7], [3.76, -5.47, 18.67], [0.64, -4.74, 18.66], [8.96, -3.99, 18.69], [5.83, -3.25, 18.7], [2.74, -2.52, 18.7], [11.06, -1.77, 18.69], [7.91, -1.03, 18.67], [4.78, -0.31, 18.66], [1.68, -7.67, 18.71]], "top_of_the_easiest_route_A": [[5.09, -0.4, 23.45], [5.02, -4.46, 23.68], [7.93, -0.39, 23.56], [7.87, -4.44, 23.73], [10.82, -0.41, 23.74], [10.77, -4.47, 23.66], [2.26, -0.44, 23.71], [2.19, -4.51, 23.53], [10.0, -6.96, 20.65], [6.87, -6.23, 20.62], [3.76, -5.52, 20.57], [0.62, -4.78, 20.55], [8.94, -4.02, 20.59], [5.83, -3.27, 20.62], [2.74, -2.56, 20.61], [11.07, -1.82, 20.6], [7.9, -1.08, 20.56], [4.77, -0.34, 20.54], [1.67, -7.69, 20.62], [6.52, -6.47, 23.68], [6.48, -2.45, 23.76], [9.36, -6.48, 23.72], [9.36, -2.44, 23.8], [0.75, -6.5, 23.74], [0.78, -2.43, 23.79], [3.63, -6.49, 23.71], [3.64, -2.44, 23.75], [8.25, -7.44, 21.22], [5.12, -6.71, 21.16], [2.01, -5.92, 21.19], [10.34, -5.18, 21.24], [7.21, -4.47, 21.28], [4.11, -3.79, 21.26], [1.0, -3.06, 21.16], [9.3, -2.25, 21.09], [6.15, -1.49, 21.16], [3.05, -0.79, 21.26], [11.4, -8.18, 21.29], [4.84, -6.12, 1.28], [4.83, -2.1, 1.34], [7.69, -6.12, 1.3], [7.67, -2.08, 1.31], [10.55, -6.15, 1.3], [10.57, -2.09, 1.31], [1.98, -6.17, 1.27], [1.99, -2.09, 1.33], [4.84, -4.1, 3.31], [4.86, -0.05, 3.27], [7.72, -4.1, 3.31], [7.71, -0.05, 3.29], [10.55, -4.1, 3.27], [10.54, -0.05, 3.32], [1.95, -4.11, 3.27], [1.95, -0.06, 3.32], [4.86, -2.09, 5.34], [4.9, -6.13, 5.24], [7.73, -2.08, 5.37], [7.73, -6.12, 5.33], [10.55, -2.06, 5.41], [10.54, -6.1, 5.35], [1.92, -2.06, 5.37], [1.91, -6.14, 5.28], [4.86, -8.16, 7.32], [4.82, -4.07, 7.3], [7.71, -8.14, 7.45], [7.68, -4.08, 7.4], [10.56, -8.16, 7.55], [10.57, -4.11, 7.43], [2.0, -8.14, 7.24], [1.97, -4.1, 7.29], [4.74, -6.01, 9.18], [4.75, -1.96, 9.4], [7.54, -6.09, 9.45], [7.71, -2.03, 9.44], [10.54, -6.16, 9.43], [10.64, -2.26, 9.53], [2.13, -6.09, 9.06], [2.02, -1.99, 9.43], [4.64, -3.7, 11.28], [7.39, -4.2, 11.31], [7.95, -8.18, 11.05], [10.54, -4.48, 11.23], [0.81, -8.04, 9.42], [0.67, -4.22, 9.41], [8.28, -7.33, 13.08], [5.18, -6.65, 13.05], [1.9, -5.96, 12.94], [10.24, -5.22, 13.13], [7.22, -4.45, 13.28], [4.08, -3.73, 13.17], [0.95, -2.95, 13.16], [9.28, -2.23, 13.28], [6.17, -1.52, 13.21], [3.09, -0.85, 13.04], [11.34, -8.16, 13.14], [10.0, -6.97, 15.65], [6.87, -6.24, 15.66], [3.73, -5.52, 15.53], [0.62, -4.77, 15.57], [8.96, -4.02, 15.69], [5.83, -3.29, 15.66], [2.7, -2.56, 15.63], [11.05, -1.82, 15.66], [7.91, -1.05, 15.63], [4.78, -0.33, 15.58], [1.68, -7.72, 15.54], [8.25, -7.38, 18.14], [5.12, -6.66, 18.08], [2.0, -5.94, 18.06], [10.33, -5.19, 18.11], [7.2, -4.45, 18.12], [4.08, -3.73, 18.09], [0.97, -2.99, 18.11], [9.29, -2.23, 18.13], [6.15, -1.5, 18.09], [3.03, -0.77, 18.08], [11.38, -8.12, 18.11], [6.25, -4.11, 1.27], [6.26, -0.05, 1.19], [9.13, -4.11, 1.26], [9.1, -0.06, 1.25], [0.55, -4.12, 1.23], [0.55, -0.07, 1.28], [3.38, -4.12, 1.24], [3.43, -0.07, 1.24], [6.28, -2.08, 3.33], [6.29, -6.13, 3.28], [9.14, -2.08, 3.34], [9.13, -6.13, 3.32], [0.52, -2.08, 3.34], [0.52, -6.13, 3.3], [3.4, -2.08, 3.34], [3.4, -6.14, 3.29], [6.31, -8.15, 5.34], [6.29, -4.1, 5.33], [9.14, -8.15, 5.41], [9.15, -4.09, 5.38], [0.49, -8.14, 5.37], [0.51, -4.09, 5.33], [3.42, -0.06, 5.28], [3.38, -4.1, 5.29], [6.28, -6.11, 7.32], [6.28, -2.05, 7.38], [9.11, -6.15, 7.44], [9.15, -2.06, 7.46], [0.5, -6.14, 7.4], [0.55, -2.07, 7.48], [3.44, -6.11, 7.15], [3.4, -2.06, 7.33], [6.14, -4.01, 9.35], [6.2, -8.09, 9.38], [9.06, -4.16, 9.4], [3.36, -1.58, 11.32], [10.28, -8.23, 10.49], [3.25, -4.05, 9.39], [3.38, -8.02, 9.26], [6.26, -1.88, 11.35], [5.68, -6.13, 11.28], [9.11, -2.34, 11.42], [8.86, -6.07, 11.57], [1.14, -6.02, 11.14], [0.77, -2.77, 11.28], [10.06, -7.0, 13.77], [6.88, -6.2, 13.79], [3.69, -5.5, 13.56], [0.57, -4.74, 13.65], [8.94, -3.99, 13.8], [5.82, -3.3, 13.76], [2.71, -2.58, 13.76], [11.03, -1.75, 13.77], [7.92, -1.0, 13.72], [4.8, -0.31, 13.66], [1.63, -7.74, 13.59], [8.26, -7.41, 16.25], [5.1, -6.68, 16.18], [2.0, -5.97, 16.15], [10.34, -5.21, 16.22], [7.2, -4.47, 16.23], [4.08, -3.76, 16.18], [0.96, -3.02, 16.21], [9.29, -2.25, 16.22], [6.16, -1.52, 16.18], [3.04, -0.79, 16.18], [11.4, -8.15, 16.2], [10.01, -6.94, 18.73], [6.86, -6.2, 18.71], [3.74, -5.48, 18.67], [0.63, -4.75, 18.66], [8.95, -4.01, 18.69], [5.82, -3.26, 18.7], [2.72, -2.53, 18.69], [11.05, -1.79, 18.68], [7.9, -1.05, 18.67], [4.77, -0.32, 18.65], [1.67, -7.68, 18.71]]}, "notes_on_the_results": {"doubts": ["For the Al vacancy, at the interface: in this narrow cell it can travel through its periodic image, by a closed row of displaced atoms or by leaving a part of itself behind, which is no lone defect's route. Such forms, and the hops whose proposed paths do so, were set aside. "]}, "run_times": ["search for forms and paths on the learned potential PET-MAD, 2 runs (195 atoms): 2,753 to 11,158 s each on 16 vCPUs (AMD EPYC, Intel Xeon).", "r²SCAN relaxations of forms, paths and saddles in our DFT code, 105 runs (127 to 195 atoms): 94 to 4,672 s each on 8 vCPUs (AMD EPYC, AMD EPYC 9755, Intel Xeon).", "search for forms and paths on the learned potential PET-MAD, 14 runs (127 to 195 atoms): 6 to 2,273 s each on 8 vCPUs (AMD EPYC, Intel Xeon).", "r²SCAN single point, with a search for lower electronic states, in our DFT code, 28 runs (195 to 196 atoms): 45 to 60 s each on one H100.", "PBEsol stresses of the perfect crystal, for its lattice, in our DFT code (2 atoms): 5 s on 16 vCPUs (AMD EPYC).", "PBEsol single point, with a search for lower electronic states, in our DFT code, 4 runs (195 atoms): 23 to 29 s each on one H100.", "RPBE stresses of the perfect crystal, for its lattice, in our DFT code (2 atoms): 7 s on 16 vCPUs (AMD EPYC).", "RPBE single point, with a search for lower electronic states, in our DFT code, 4 runs (195 atoms): 24 to 30 s each on one H100.", "PBEsol single point, with a search for lower electronic states, in our DFT code (196 atoms): 312 s on 16 vCPUs (Intel Xeon).", "RPBE single point, with a search for lower electronic states, in our DFT code (196 atoms): 473 s on 16 vCPUs (Intel Xeon).", "r²SCAN single point, with a search for lower electronic states, in our DFT code, 10 runs (127 to 128 atoms): 31 to 47 s each on one H200.", "PBEsol single point, with a search for lower electronic states, in our DFT code, 3 runs (127 to 128 atoms): 17 to 21 s each on one H200.", "RPBE single point, with a search for lower electronic states, in our DFT code, 3 runs (127 to 128 atoms): 18 to 22 s each on one H200."]}